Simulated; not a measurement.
{"material": "amorphous SiO₂/largely crystalline HfO₂ with an oxide layer of 50% Dy and 50% Pr", "family": "dipole layers between amorphous silica and largely crystalline hafnia", "design": {"dopant": "Pr", "codopant": "Dy", "share": 50}, "added_cations_1e14_per_cm2": {"Dy": 3.63, "Pr": 3.63}, "method": "Learned potentials made this structure. NEP89 quenched the two films, and PET-MAD relaxed them, and then, with every mass set to 25 u, melted the middle of the stack at 5000 K, held it at 3200 K for 4.5 ps, cooled it to 1400 K in 9 ps and then to 100 K, and relaxed it. r²SCAN in our DFT code at 500 eV (PAW, Γ point, dipole correction) then relaxed it for up to 12 steps, towards 0.12 eV/Å. Atoms tagged 0 stayed where the potentials put them, and those tagged 2 moved as one body. The undoped stacks' and crystalline oxides' values were calculated beforehand in our DFT code, with the same PAW files. A threshold shift is the vacuum step of a blank, which is the same stack with a layer of HfO₂, less this stack's. The learned potential is poor for open 4f shells, so it melted Y in place of Dy, and only the DFT relaxation tells the two apart. There Dy is trivalent, with its 4f electrons held in the core, so their levels are left out of the gap. The learned potential is poor for open 4f shells, so it melted La in place of Pr, and only the DFT relaxation tells the two apart. There Pr is trivalent, with its 4f electrons held in the core, so their levels are left out of the gap.", "check_against_measurements": "This method missed its check: for six elements, differences between mean shifts were 0.32 V off, where 0.25 was allowed and predicting no change gives 0.44. That supports a large change's direction, and not its size. The other quantities are unchecked. Measured with Dy alone, in other stacks: about −0.25 V from a 1 nm cap, of which an unknown share reached the interface (Van Elshocht et al., Journal of Vacuum Science and Technology B 27, 209, 2009). No measured shift was compared for Pr.", "limits": "There is no silicon channel, gate metal or fixed charge, and the layer was put at the interface by hand. The potentials have no explicit long-range electrostatics. PET-MAD's energies favour large dipoles more than r²SCAN's do, so it probably exaggerates differences between layers. The slab's free faces can set its gap. The melt's height is fixed by an assumed volume for each oxide, which the added thickness mostly repeats.", "note": "This is one small glass. Its step scatters from glass to glass by 0.6 to 1.2 V, depending on the layer, so only the mean of many is a prediction. A state's shares are as our DFT code divides it among the atoms, and another division would give other shares.", "caution": "Some of these results are doubtful; see the notes after them.", "zero_of_the_shifts": "The blank only adds HfO₂ to HfO₂, which should shift nothing, yet its vacuum step lies 0.26 ± 0.05 V from that of the stack with no layer, for an unknown cause. So the zero of these shifts is unsure by about that much, and those from the blank were mostly more negative than the measured ones.", "threshold_shift_of_all_cells_V": {"mean": -0.549, "standard_error": 0.068, "cells": 128, "mean_from_the_stack_with_no_layer": -0.284}, "r2SCAN": {"vacuum_step_hafnia_less_silica_eV": -1.17, "slab_gap_eV": 3.988, "highest_filled_state_shares": {"O": 0.94, "Si": 0.0, "Hf": 0.04, "Dy": 0.0, "Pr": 0.01}, "lowest_empty_state_shares": {"O": 0.39, "Si": 0.0, "Hf": 0.61, "Dy": 0.0, "Pr": 0.0}, "threshold_shift_V": -0.169, "largest_force_left_eV_per_angstrom": 0.098, "dopants": {"Dy": {"effective_coordination_number": 4.52, "oxygen_bond_angstrom": 2.224, "share_of_its_oxygens_on_Si": 0.53, "share_of_its_oxygens_on_Hf": 0.35}, "Pr": {"effective_coordination_number": 6.17, "oxygen_bond_angstrom": 2.473, "share_of_its_oxygens_on_Si": 0.39, "share_of_its_oxygens_on_Hf": 0.57}}, "Si_O_Si_bridges": 43, "oxygens_on_one_Si": 10, "O_O_bonds": 0}, "structure_from_the_learned_potentials": {"cell_angstrom": [10.5, 10.5, 30.0], "elements": "O Si O O O O Si O O O Si O O O Si O O Si O Si O Si O O O Si O Si Si O Si Si O O O O Si O O O O O Si O O O O O Si Si Si Si O O O O O O O O Si O O Si Si Si O O Si O Si O Hf O O O Hf Hf Hf O O O Hf Hf O O O Hf Hf O O Hf O O O O Hf O O Hf Hf Hf O O O O O O Hf O Hf O O O O O Hf O Hf Hf O Hf O Hf O O O O O O Hf O Hf O O O O O Hf Hf O O O O Dy O O O O Pr O Pr Pr O Dy Dy O O O O Pr Dy O O", "tags": "10101111011001011011101010001011110111000010000100101010010000010110110022222221112212211212111112211222112221112121212121212121221122121211121111111111111111111111", "positions_angstrom": [[8.716, 0.577, 10.989], [9.276, 6.598, 9.062], [1.897, 9.894, 11.08], [2.996, 5.014, 5.345], [0.111, 5.526, 12.53], [8.911, 7.739, 15.225], [7.958, 6.469, 14.828], [0.164, 0.702, 12.674], [1.563, 6.036, 7.076], [8.843, 6.282, 10.592], [1.61, 0.713, 11.986], [9.256, 2.443, 7.629], [2.486, 1.594, 9.069], [0.639, 9.012, 14.626], [8.118, 1.306, 7.518], [8.318, 1.76, 13.271], [8.836, 9.566, 13.245], [5.619, 5.34, 8.616], [4.21, 9.023, 11.73], [3.149, 8.916, 10.532], [3.574, 2.993, 13.977], [3.418, 9.474, 7.599], [3.4, 5.487, 12.298], [8.483, 7.932, 8.543], [4.942, 0.95, 12.772], [4.455, 5.193, 6.048], [5.246, 6.572, 5.685], [1.819, 4.564, 6.412], [5.418, 9.964, 12.261], [4.248, 5.209, 7.706], [3.905, 1.415, 13.928], [1.866, 2.97, 9.815], [3.006, 7.261, 10.293], [8.099, 6.275, 13.195], [0.328, 7.123, 9.008], [6.675, 3.674, 13.712], [9.096, 0.492, 12.546], [2.7, 4.354, 10.094], [0.644, 3.569, 8.916], [4.739, 2.2, 7.762], [10.146, 8.079, 6.634], [4.772, 8.794, 7.023], [9.535, 9.104, 14.647], [6.522, 4.073, 8.097], [7.016, 1.912, 6.484], [3.622, 9.763, 9.202], [6.17, 6.789, 8.143], [6.289, 10.264, 10.918], [5.922, 2.996, 7.006], [5.887, 7.631, 6.77], [7.224, 0.992, 10.483], [8.675, 8.676, 7.118], [2.477, 0.752, 13.362], [8.685, 10.321, 7.167], [1.624, 2.26, 11.304], [0.257, 4.085, 6.309], [2.465, 3.141, 6.933], [8.451, 5.198, 15.68], [2.119, 8.528, 7.452], [7.323, 1.287, 8.933], [10.026, 3.853, 7.762], [3.101, 0.407, 6.866], [5.366, 3.873, 5.746], [7.471, 3.017, 12.502], [0.922, 7.451, 7.515], [9.088, 5.586, 12.064], [8.584, 4.029, 11.913], [9.201, 5.213, 8.163], [3.502, 5.692, 10.707], [5.056, 5.457, 10.139], [3.167, 1.871, 7.614], [7.318, 8.254, 6.28], [9.791, 2.427, 23.126], [8.436, 9.431, 24.586], [3.186, 5.926, 24.596], [8.436, 5.926, 24.588], [9.804, 5.926, 23.119], [7.135, 4.174, 24.225], [9.804, 9.428, 23.117], [9.566, 2.334, 20.745], [3.721, 7.704, 15.812], [7.143, 9.281, 20.359], [1.889, 7.676, 24.226], [7.141, 7.677, 24.217], [4.14, 0.433, 18.794], [8.378, 0.691, 22.636], [5.986, 2.429, 24.654], [0.069, 2.447, 18.865], [8.436, 7.689, 20.562], [3.128, 4.169, 22.645], [7.216, 6.231, 19.906], [1.882, 0.679, 24.233], [1.32, 5.942, 17.57], [4.432, 9.494, 20.994], [4.378, 5.888, 21.045], [9.881, 7.655, 19.082], [5.626, 9.59, 19.077], [0.734, 2.427, 24.655], [5.657, 4.174, 22.841], [8.058, 0.522, 17.22], [3.077, 4.352, 20.497], [4.552, 5.927, 23.123], [0.408, 4.174, 22.843], [5.996, 5.932, 24.646], [1.782, 2.701, 17.266], [7.03, 2.493, 20.901], [3.14, 7.679, 22.642], [5.656, 0.681, 22.841], [4.54, 2.428, 23.132], [9.642, 2.046, 17.055], [3.05, 0.569, 20.471], [4.621, 7.814, 18.912], [5.997, 9.425, 24.647], [9.334, 0.414, 18.891], [5.667, 7.678, 22.829], [1.311, 0.965, 19.56], [7.135, 0.68, 24.224], [6.801, 0.882, 18.877], [4.551, 9.428, 23.125], [0.391, 9.521, 19.204], [3.178, 2.43, 24.614], [3.386, 7.632, 20.528], [8.379, 4.168, 22.637], [7.903, 4.196, 20.307], [0.745, 5.93, 24.65], [1.922, 6.252, 20.358], [3.185, 9.43, 24.597], [3.82, 2.449, 20.821], [0.408, 0.681, 22.842], [3.127, 0.69, 22.646], [2.579, 4.471, 16.911], [6.74, 2.353, 11.225], [1.883, 4.174, 24.232], [8.428, 2.429, 24.605], [1.117, 9.349, 17.384], [0.419, 7.678, 22.833], [6.632, 3.988, 18.701], [8.391, 7.679, 22.632], [8.077, 0.84, 20.57], [0.268, 5.735, 19.313], [9.634, 9.457, 21.028], [0.744, 9.424, 24.648], [7.038, 1.917, 16.337], [9.393, 4.245, 18.88], [1.656, 7.606, 16.014], [6.575, 9.405, 17.242], [2.007, 9.133, 20.312], [0.29, 2.859, 14.596], [4.608, 4.384, 16.354], [5.842, 5.95, 17.895], [1.28, 3.889, 19.709], [1.074, 0.968, 15.677], [5.219, 2.425, 17.798], [9.192, 10.326, 15.681], [5.286, 9.037, 15.436], [8.681, 3.132, 15.314], [6.064, 9.207, 13.488], [2.268, 5.307, 15.094], [4.135, 0.656, 15.348], [3.787, 4.576, 18.653], [4.812, 5.168, 14.184], [1.553, 4.164, 13.356], [9.542, 5.88, 21.021], [6.416, 6.786, 15.3]]}, "structure_after_r2SCAN": {"cell_angstrom": [10.5, 10.5, 30.0], "elements": "O Si O O O O Si O O O Si O O O Si O O Si O Si O Si O O O Si O Si Si O Si Si O O O O Si O O O O O Si O O O O O Si Si Si Si O O O O O O O O Si O O Si Si Si O O Si O Si O Hf O O O Hf Hf Hf O O O Hf Hf O O O Hf Hf O O Hf O O O O Hf O O Hf Hf Hf O O O O O O Hf O Hf O O O O O Hf O Hf Hf O Hf O Hf O O O O O O Hf O Hf O O O O O Hf Hf O O O O Dy O O O O Pr O Pr Pr O Dy Dy O O O O Pr Dy O O", "tags": "10101111011001011011101010001011110111000010000100101010010000010110110022222221112212211212111112211222112221112121212121212121221122121211121111111111111111111111", "positions_angstrom": [[8.788, 0.526, 10.957], [9.276, 6.598, 9.062], [1.925, 9.878, 11.063], [2.996, 5.014, 5.345], [0.253, 5.487, 12.452], [9.202, 7.692, 15.14], [8.199, 6.449, 14.794], [0.25, 0.674, 12.668], [1.563, 6.036, 7.076], [8.881, 6.257, 10.588], [1.672, 0.714, 11.948], [9.256, 2.443, 7.629], [2.486, 1.594, 9.069], [0.916, 8.891, 14.37], [8.118, 1.306, 7.518], [8.421, 1.718, 13.24], [8.973, 9.489, 13.174], [5.619, 5.34, 8.616], [4.252, 8.992, 11.703], [3.171, 8.901, 10.524], [3.788, 2.995, 13.832], [3.418, 9.474, 7.599], [3.49, 5.532, 12.27], [8.483, 7.932, 8.543], [5.074, 0.899, 12.666], [4.455, 5.193, 6.048], [5.246, 6.572, 5.685], [1.819, 4.564, 6.412], [5.506, 9.894, 12.186], [4.248, 5.209, 7.706], [4.066, 1.417, 13.814], [1.876, 2.981, 9.806], [3.019, 7.258, 10.254], [8.263, 6.215, 13.171], [0.328, 7.123, 9.008], [6.809, 3.705, 13.65], [9.184, 0.443, 12.513], [2.71, 4.36, 10.104], [0.644, 3.569, 8.916], [4.739, 2.2, 7.762], [10.146, 8.079, 6.634], [4.772, 8.794, 7.023], [9.825, 9.033, 14.5], [6.522, 4.073, 8.097], [7.016, 1.912, 6.484], [3.622, 9.763, 9.202], [6.17, 6.789, 8.143], [6.362, 10.186, 10.835], [5.922, 2.996, 7.006], [5.887, 7.631, 6.77], [7.287, 0.944, 10.474], [8.675, 8.676, 7.118], [2.605, 0.784, 13.271], [8.685, 10.321, 7.167], [1.647, 2.263, 11.284], [0.257, 4.085, 6.309], [2.465, 3.141, 6.933], [8.666, 5.191, 15.678], [2.119, 8.528, 7.452], [7.323, 1.287, 8.933], [10.026, 3.853, 7.762], [3.101, 0.407, 6.866], [5.366, 3.873, 5.746], [7.587, 2.987, 12.474], [0.922, 7.451, 7.515], [9.223, 5.527, 12.022], [8.722, 3.97, 11.864], [9.201, 5.213, 8.163], [3.528, 5.707, 10.687], [5.078, 5.452, 10.134], [3.167, 1.871, 7.614], [7.318, 8.254, 6.28], [10.372, 2.417, 22.914], [9.017, 9.42, 24.374], [3.766, 5.916, 24.384], [9.017, 5.916, 24.376], [10.385, 5.915, 22.907], [7.716, 4.164, 24.013], [10.385, 9.418, 22.906], [10.133, 2.298, 20.559], [4.028, 7.606, 15.499], [7.696, 9.271, 20.163], [2.47, 7.666, 24.014], [7.722, 7.667, 24.006], [4.641, 0.397, 18.582], [8.958, 0.68, 22.424], [6.567, 2.418, 24.442], [0.568, 2.43, 18.649], [8.975, 7.683, 20.352], [3.709, 4.159, 22.433], [7.754, 6.247, 19.668], [2.462, 0.668, 24.021], [1.814, 5.96, 17.416], [4.974, 9.472, 20.784], [4.931, 5.868, 20.829], [10.413, 7.639, 18.877], [6.146, 9.57, 18.91], [1.315, 2.417, 24.444], [6.238, 4.164, 22.629], [8.464, 0.516, 17.062], [3.593, 4.34, 20.308], [5.133, 5.917, 22.912], [0.989, 4.164, 22.631], [6.577, 5.922, 24.434], [2.146, 2.648, 17.073], [7.594, 2.497, 20.721], [3.721, 7.669, 22.43], [6.236, 0.671, 22.63], [5.12, 2.418, 22.921], [9.992, 2.052, 16.889], [3.562, 0.542, 20.251], [5.136, 7.788, 18.683], [6.578, 9.415, 24.436], [9.832, 0.386, 18.684], [6.248, 7.668, 22.618], [1.822, 0.945, 19.362], [7.715, 0.669, 24.013], [7.274, 0.869, 18.739], [5.132, 9.418, 22.914], [0.905, 9.515, 18.98], [3.758, 2.42, 24.402], [3.926, 7.604, 20.321], [8.959, 4.158, 22.425], [8.423, 4.215, 20.098], [1.325, 5.92, 24.438], [2.454, 6.223, 20.202], [3.766, 9.42, 24.386], [4.352, 2.429, 20.56], [0.989, 0.671, 22.63], [3.708, 0.68, 22.435], [2.976, 4.415, 16.767], [6.831, 2.307, 11.223], [2.464, 4.164, 24.02], [9.009, 2.418, 24.393], [1.547, 9.36, 17.121], [0.999, 7.667, 22.621], [7.145, 3.963, 18.533], [8.972, 7.669, 22.42], [8.62, 0.84, 20.384], [0.797, 5.723, 19.15], [10.208, 9.434, 20.82], [1.325, 9.414, 24.437], [7.379, 1.862, 16.18], [9.925, 4.234, 18.7], [1.977, 7.532, 15.78], [6.997, 9.413, 17.044], [2.561, 9.098, 20.028], [0.522, 2.859, 14.455], [4.959, 4.309, 16.175], [6.299, 5.908, 17.685], [1.817, 3.874, 19.481], [1.363, 0.894, 15.51], [5.666, 2.433, 17.712], [9.596, 10.285, 15.532], [5.508, 9.074, 15.372], [8.982, 3.14, 15.198], [6.192, 9.149, 13.398], [2.562, 5.245, 14.973], [4.264, 0.621, 15.219], [4.293, 4.552, 18.464], [5.01, 5.252, 14.087], [1.762, 4.139, 13.239], [10.071, 5.881, 20.826], [6.673, 6.788, 15.28]]}, "notes_on_the_results": {"known_limit": "Where our DFT code holds a lanthanide's 4f shell in the core, it uses pslibrary's PAW files with an added f projector. That projector was set by agreement with VASP, so a repeat in VASP isn't wholly independent. "}, "run_times": ["melt and quench of 2 cells with the learned potential PET-MAD, 64 runs (164 atoms): 3,172 to 6,674 s each on 4 vCPUs (AMD EPYC, Intel Xeon).", "r²SCAN relaxation in our DFT code, 128 runs (164 atoms): 151 to 1,107 s each on 16 vCPUs (AMD EPYC, Intel Xeon).", "HSE06 single point in our DFT code, 4 runs (164 atoms): 592 to 872 s each on 16 vCPUs (AMD EPYC, Intel Xeon)."]}